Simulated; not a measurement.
{"formula": "BeGeP2", "space_group": "I-42d", "property": "point defect", "of": {"defect": "interstitial P"}, "method": {"name": "r²SCAN supercell at one k-point, searched from several starting structures in PBEsol, corrected for its size, and set against HSE06's band edges", "program": "VASP 6.6.1, with our DFT code for the band edges and the permittivity, and pydefect 0.10.1 for the correction", "known_error": "This sort of defect wasn't checked systematically, but donors' levels deeper than 0.1 eV were 0.4 eV from measured ones on average, and anion vacancies' 0.6 eV; formation energies were 0.5 eV off for Schottky and Frenkel pairs, nearly all in halides, and a like calculation of neutral oxygen vacancies was 0.8 eV off."}, "notes": ["Charges from +3 to −3 were calculated, in a supercell of 48 atoms whose images lie 9.7 Å apart. There, at one mean-value k-point, away from Γ, VASP relaxed 24 defect structures with PBEsol, and then, with r²SCAN, the best at each charge that the defect held. A relaxation stops, often at its first step in the second functional, once it is predicted to gain under 4 meV more in the first or 8 meV in the second, and that gain is counted. One that runs out of steps may have up to 50 meV left. The size correction (after Kumagai and Oba) uses a static permittivity of 10.6 to 10.9 by axis.", "The remaining notes are on the crystal's structure and ground state.", "The gap in r²SCAN is typically 20 to 30% too narrow, by our tests."], "caution": "Some of these results are doubtful; see the notes after them.", "values": {"host_band_gap_eV": 1.62, "stable_charges": [1, 0, -1], "transition_levels": [{"charges": "+1/0", "above_valence_band_eV": 0.92, "below_conduction_band_eV": 0.69}, {"charges": "0/-1", "above_valence_band_eV": 1.02, "below_conduction_band_eV": 0.59}], "formation_energy_with_fermi_level_at_valence_band_top_eV": {"+3": 3.92, "+2": 3.56, "+1": 3.0, "0": 3.92, "-1": 4.94}, "formation_energy_with_fermi_level_in_mid_gap_eV": 3.81, "growth_for_these_energies": {"favours_the_defect": "most", "chemical_potentials_from_elements_at_0_K_eV": {"P": 0.0}, "in_equilibrium_with": ["elemental P"]}, "opposite_growth": {"chemical_potentials_from_elements_at_0_K_eV": {"P": -0.61}, "in_equilibrium_with": ["elemental Ge", "solid Be₃P₂ (structure by analogy)"], "adds_to_formation_energy_eV": 0.61}, "unpaired_electrons": {"+1": 0, "0": 1, "-1": 0}, "capture_of_a_carrier": {"charge_before": 0, "captures": "hole", "zero_phonon_line_eV": 0.92, "relaxation_energy_eV": 0.74, "mean_phonon_energy_meV": null, "huang_rhys_factor": null, "classical_barrier_to_nonradiative_capture_eV": null, "emission_peak_if_radiative_eV": null, "emission_width_at_300_K_eV": null}}, "structure": {"cell": {"a": 5.185, "c": 10.399}, "sites": [["Be", "4a", 0, 0, 0], ["Ge", "4b", 0, 0, 0.5], ["P", "8d", 0.2245, 0.25, 0.125]], "relaxed_in": "r²SCAN", "starting_structure": "a calculated one from the Materials Project"}, "ground_state": {"method": "r²SCAN", "program": "our DFT code", "energy_above_hull_meV_per_atom": 0, "magnetic_order": "none"}, "notes_on_the_results": {"notes": ["Aligned by the mean electrostatic potential, HSE06's valence-band top lies 0.29 eV below r²SCAN's, and its conduction-band bottom 0.17 eV above r²SCAN's, whose gap is 1.16 eV with the supercell's settings. Unless it is said below, a deep level stays put while those edges move, so its depth changes by that edge's shift.", "At a charge of −1, it has 1 P at 2.10 Å, 1 Ge at 2.18 Å and 1 Be at 2.23 Å, and one P atom has moved 0.8 Å away from it. At a charge of 0, with one unpaired electron and 37% of the atoms' spin on one P, it has 1 P at 2.08 Å, 1 Ge at 2.21 Å and 1 Be at 2.31 Å, and one P atom has moved 0.7 Å away from it. At a charge of +1, it has 1 Be at 2.00 Å and 2 P at 2.12 to 2.18 Å, and one Be atom has moved 0.8 Å away from it.", "At a charge of 0 the defect can capture a hole from the valence-band top, which frees 0.92 eV. The atoms then rearrange, by 14.6 amu^½ Å in mass-weighted distance, and give 0.74 eV to phonons, so the emission peaks at 0.18 eV. Of that relaxation, 0.03 eV is the correction for the cell's size, mostly for the ions' polarisation beyond it. The motion and its forces are only those within the cell. An atom moves by 1.5 Å or more, so that distance is too long if a like site lies nearer. By the forces that set off that motion, the phonons' mean energy is 19 meV, and so the Huang–Rhys factor is 38. That makes the band 0.28 eV wide at half its height in the cold, and 0.47 eV at 300 K. The two states' parabolas cross 0.01 eV up, which is the classical barrier to capture without light. Any error in HSE06's gap passes into these energies. One pair of parabolas doesn't describe so long a move, so the phonons' energy, the Huang–Rhys factor and the barrier can't be trusted. By these energies so much of what the capture frees goes to phonons that it would hardly give light, so its peak and width are only for information. In our tests in GaN, this method's emission peaks were 0.15 to 0.9 eV too low.", "With the Fermi level at the valence-band top, the formation energy is 10.09 eV at a charge of −3. By these runs that charge is never stable, and in a larger cell the defect may not keep it.", "The size correction reaches 2.3 eV, so the energy at a charge of +3 is less sure. The charge 0 is stable by only 0.05 eV, which is within this method's error, so it may not be stable at all. Each charge's spin was chosen in PBEsol, at a k-point that splits degenerate levels, so a higher one may be the true one. Only its likeliest places were calculated, so a lower one may have been missed. Only the nearest neighbours are listed, so longer bonds may be left out."]}, "run_times": {"this_property": ["Our DFT code, r²SCAN single point (8 atoms, 75 k-points): 6 s on 4 vCPUs (AMD EPYC).", "Our DFT code, HSE06 single point with band energies (8 atoms, 147 k-points, bands at 1 k-point): 7.2 min on 16 vCPUs (AMD EPYC).", "Our DFT code, r²SCAN single point with band energies (8 atoms, 147 k-points, bands at 4 k-points): 7 s on 4 vCPUs (AMD EPYC).", "Our DFT code, r²SCAN DFPT Γ-point phonons, permittivity and Born charges with their ground state (8 atoms, 147 k-points, further k-points of its own for the field's response): 70 s on 4 vCPUs (Intel Xeon Platinum 8488C).", "pydefect, finite-size charge corrections, 29 runs: 2 to 3 s each on 4 vCPUs (AMD EPYC), summing to 69 s.", "Its runs, timed or not, include those on the perfect crystal, and any on an element, but not those behind its hull of competing phases."]}}